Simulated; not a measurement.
{"formula": "Mg3Ru2ZnSn3", "space_group": "P-62m", "property": "relaxed structure and formation energy", "method": {"name": "r²SCAN", "program": "dft", "known_error": "On alloys and other crystals with few anions or none in our tests, it missed measured formation enthalpies by 0.05 eV per atom and volumes by 1.5% on average. Its competing phases and elements may have used any of our builds. Put on one zero, their energies agreed within 0.13 meV per atom in nine of ten, but about one magnetic run in fifty ended in another state."}, "notes": ["A learned potential took the relaxation's first steps, and DFT finished it. No distortion of lower symmetry was looked for, except any that an order of spins or orbitals brings, so the crystal may be unstable against one.", "The values with spin–orbit coupling rest on a further run, with no atom moved. All the others leave it out.", "The hull is built from a list of measured and predicted phases of these elements, in the same method. Most of those were relaxed by a learned potential and then loosely by DFT, which in a few left the potential's cell as it was.", "In our tests the cohesive energies of 22 transition metals missed by 0.4 eV per atom on average, and a compound carries its elements' errors in proportion.", "The states at the Fermi level are averaged over about 0.1 eV.", "Our list of phases has no other structure of this formula, so none was compared.", "r²SCAN puts grey tin, the reference for Sn, about 0.1 eV per atom too far below white tin, the metal (against the real difference in Mehl et al., arXiv:2010.07168). So a metal's formation energy can be about 0.1 eV too high for each Sn atom, as our fit to measured intermetallics also finds, with a wide scatter. That changes its energy above the hull only where elemental Sn is a competing phase."], "values": {"formation_energy_eV_per_atom": -0.093, "energy_above_hull_meV_per_atom": 127, "cohesive_energy_eV_per_atom": 3.31, "band_gap_eV": 0.0, "states_at_fermi_level_per_eV_per_atom": 0.29, "unenhanced_sommerfeld_coefficient_mJ_per_K2_per_mol_of_atoms": 0.68, "density_g_per_cm3": 7.21, "volume_Å3_per_atom": 17.83, "magnetic_order": "none", "formation_energy_with_spin_orbit_eV_per_atom": -0.091, "band_gap_with_spin_orbit_eV": 0.0, "states_at_fermi_level_with_spin_orbit_per_eV_per_atom": 0.29, "dimensions_of_bonding": 3, "is_polar": false, "nearest_neighbours_Å": {"Mg–Zn": 2.66, "Mg–Ru": 2.71, "Ru–Sn": 2.85}, "neighbours": {"Mg": "2 Zn at 2.66 Å, 2 Ru at 2.71 Å, 6 Sn (2 at 3.01 and 4 at 3.06 Å) and 2 Mg at 3.33 Å", "Ru": "3 Mg at 2.71 Å, 6 Sn at 2.85 Å and 2 Ru at 3.33 Å", "Zn": "6 Mg at 2.66 Å and 3 Sn at 2.87 Å", "Sn": "4 Ru at 2.85 Å, 1 Zn at 2.87 Å, 6 Mg (2 at 3.01 and 4 at 3.06 Å) and 2 Sn at 3.33 Å"}, "shortest_distances_of_other_pairs_Å": {"Zn–Zn": 3.33}, "lowest_mixture_of_other_formulas": [{"formula": "MgRuSn", "space_group": "P4/nmm", "share_of_atoms": 0.374, "formation_energy_eV_per_atom": -0.215, "structure_is_from": "OQMD"}, {"formula": "Mg2RuZn3", "space_group": "R-3m", "share_of_atoms": 0.222, "formation_energy_eV_per_atom": -0.238, "structure_is_from": "Alexandria"}, {"formula": "Mg2Sn", "space_group": "Fm-3m", "share_of_atoms": 0.202, "formation_energy_eV_per_atom": -0.26, "structure_is_from": "the Materials Project"}, {"formula": "Ru3Sn7", "space_group": "Im-3m", "share_of_atoms": 0.202, "formation_energy_eV_per_atom": -0.166, "structure_is_from": "the Materials Project"}], "energy_above_that_mixture_meV_per_atom": 127}, "structure": {"cell": {"a": 7.458, "c": 3.332}, "sites": [["Mg", "3f", 0.2784, 0, 0], ["Ru", "2c", "1/3", "2/3", 0], ["Zn", "1b", 0, 0, 0.5], ["Sn", "3g", 0.615, 0, 0.5]], "relaxed_in": "r²SCAN", "before_relaxation": {"source": "a calculated one from the Alexandria database", "space_group": "P-62m", "cell": {"a": 7.516, "c": 3.365}, "sites": [["Mg", "3f", 0.2777, 0, 0], ["Ru", "2c", "1/3", "2/3", 0], ["Zn", "1b", 0, 0, 0.5], ["Sn", "3g", 0.6144, 0, 0.5]]}}, "notes_on_the_results": {"notes": ["The formation energy is relative to hcp Mg, hcp Ru, hcp Zn and grey Sn.", "No lower state came from starting with parallel or opposed spins.", "Its electrons could fill whole bands, but these overlap the next by at least 1.54 eV."]}, "run_times": {"relaxation_and_ground_state": ["The learned potential PET-MAD, first guess at the structure, which DFT may not use (9 atoms): 19 s on 4 vCPUs (AMD EPYC).", "r²SCAN single point, 11 runs: from 8 s (9 atoms, 275 k-points, light settings) to 32 s (18 atoms, 150 k-points, spin-polarised, light settings) on 4 vCPUs (AMD EPYC), summing to 2.9 min.", "r²SCAN single point (18 atoms, 198 k-points, spin-polarised, light settings): 18 s on 16 vCPUs (AMD EPYC).", "r²SCAN relaxation (9 atoms, 275 k-points, 5 steps): 17 s on 4 vCPUs (AMD EPYC).", "r²SCAN relaxation (9 atoms, 735 k-points, 4 steps): 13 s on 16 vCPUs (AMD EPYC).", "r²SCAN single point with band energies (9 atoms, 324 k-points, bands at 144 k-points): 13 s on 16 vCPUs (AMD EPYC).", "r²SCAN single point with density of states (9 atoms, 144 k-points, 1,152-point k-mesh for the density of states): 20 s on 4 vCPUs (AMD EPYC).", "r²SCAN+SOC single point with density of states (9 atoms, 144 k-points, 1,152-point k-mesh for the density of states): 19 s on 16 vCPUs (AMD EPYC).", "Together these used 32 vCPU-minutes."]}}